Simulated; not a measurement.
{"formula": "Sr6P3O2", "space_group": "I4/mmm", "property": "magnetic ground state among collinear orders", "method": {"name": "r²SCAN+rVV10", "program": "dft", "known_error": "On metals with no moment on V to Ni or in an f shell in our tests, it told rightly whether a magnet has a net moment or is an antiferromagnet in 4 of 7, gave moments to 7 of 18 that have no magnetic order, and made weak magnets' moments several times too large. Its competing phases and elements may have used any of our builds. Put on one zero, their energies agreed within 0.13 meV per atom in nine of ten, but about one magnetic run in fifty ended in another state."}, "structure": {"cell": {"a": 4.835, "c": 24.2}, "sites": [["Sr", "4e", 0, 0, 0.3006], ["Sr", "8g", 0, 0.5, 0.0826], ["P", "2a", 0, 0, 0], ["P", "4e", 0, 0, 0.1728], ["O", "4e", 0, 0, 0.3988]], "relaxed_in": "r²SCAN+rVV10", "starting_structure": "a calculated one from the Alexandria database"}, "values": {"magnetic_order": "none", "kind_of_order_is_decided_in_this_method": true, "net_moment_μB_per_formula_unit": 0.0}, "ground_state": {"method": "r²SCAN+rVV10", "program": "dft", "energy_above_hull_meV_per_atom": 92}, "notes_on_the_results": {"notes": ["No lower state came from starting with parallel or opposed spins. The first, coarse run had moments, which died in the relaxation."]}}